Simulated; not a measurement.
{"formula": "K3AlF6", "space_group": "I4/m", "property": "relaxed structure and ground state", "method": {"name": "r²SCANh", "program": "dft", "in_general": "The crystal is relaxed with density functional theory in a plane-wave PAW code, using r²SCANh, a hybrid of r²SCAN with a tenth of exact exchange, with spin. DFT starts from a learned potential's guess (PET-MAD or PET-OMat) where that lies near the starting structure, and from the starting structure too where the guess goes far. A few collinear magnetic orders are tried wherever a moment survives, and the relaxation keeps the starting symmetry unless such an order lowers it. All this is at 0 K, for perfectly ordered crystals, without zero-point energy, spin–orbit coupling, a Hubbard U or long-range dispersion forces. Here r²SCAN relaxes each crystal first and searches its magnetic orders. r²SCANh then relaxes it again on a coarser k-mesh, and its energy is corrected to the usual mesh by the change that r²SCAN shows between the two. That leaves an error of about 2 meV per atom in an insulator, and up to 20 in a metal. Where both functionals give a crystal no moments and a gap of over 0.15 eV, and r²SCAN shows that the coarser mesh displaces its structure, that is corrected in the same way.", "caveats": ["This is β-K₃AlF₆, which is stable only when hot. The form at room temperature is a far larger superstructure, with other rotations of the AlF₆ octahedra."]}, "values": {"volume_Å3_per_atom": 14.99, "density_g_per_cm3": 2.86, "formation_energy_eV_per_atom": -3.469, "band_gap_eV": 8.66, "least_direct_gap_eV": 8.66, "magnetic_order": "none"}, "structure": {"cell": {"a": 13.239, "c": 8.555}, "sites": [["K", "2a", 0, 0, 0], ["K", "4d", 0, 0.5, 0.25], ["K", "8h", 0.2371, 0.4108, 0], ["K", "16i", 0.1044, 0.2172, 0.2281], ["Al", "2b", 0, 0, 0.5], ["Al", "8h", 0.0925, 0.6961, 0], ["F", "4e", 0, 0, 0.291], ["F", "8h", 0.0362, 0.3527, 0], ["F", "8h", 0.0407, 0.8208, 0], ["F", "8h", 0.1415, 0.5712, 0], ["F", "8h", 0.2194, 0.7494, 0], ["F", "8h", 0.3765, 0.5618, 0], ["F", "16i", 0.0939, 0.6977, 0.2122]], "relaxed_in": "r²SCANh", "starting_structure": "a calculated one from the Materials Project", "before_relaxation": {"space_group": "I4/m", "cell": {"a": 13.239, "c": 8.56}, "sites": [["K", "2a", 0, 0, 0], ["K", "4d", 0, 0.5, 0.25], ["K", "8h", 0.2368, 0.412, 0], ["K", "16i", 0.1064, 0.2148, 0.226], ["Al", "2b", 0, 0, 0.5], ["Al", "8h", 0.0927, 0.6957, 0], ["F", "4e", 0, 0, 0.2902], ["F", "8h", 0.0385, 0.3467, 0], ["F", "8h", 0.0479, 0.8236, 0], ["F", "8h", 0.1353, 0.5682, 0], ["F", "8h", 0.2222, 0.7432, 0], ["F", "8h", 0.3762, 0.5618, 0], ["F", "16i", 0.0942, 0.6976, 0.2126]]}}, "notes_on_the_results": {"notes": ["Relaxed K₃AlF₆: space group I4/m, 50 atoms in the primitive cell, 14.99 Å³ per atom, 2.86 g/cm³", "Neighbours: K1 has 6 F (4 at 2.43 and 2 at 2.49 Å) [KF₆ octahedron]. K2 has 12 F (4 at 2.92, 4 at 2.93 and 4 at 3.00 Å) [KF₁₂ cuboctahedron]. K3 has 7 F at 2.47 to 2.77 Å [distorted KF₇ pentagonal bipyramid]. K4 has 11 F at 2.70 to 3.24 Å. Al1 and Al2 have 6 F at 1.78 to 1.83 Å [AlF₆ octahedron]. F1 and F4 have 1 Al at 1.78 to 1.79 Å and 5 K (1 at 2.47 to 2.49 and 4 at 3.00 to 3.24 Å). F2 has 1 Al at 1.82 Å and 5 K (1 at 2.77, 2 at 2.80 and 2 at 2.93 Å). F3 has 1 Al at 1.79 Å and 5 K (1 at 2.43, 2 at 2.78 and 2 at 3.20 Å). F5 has 1 Al at 1.82 Å and 5 K (1 at 2.54, 2 at 2.75 and 2 at 3.13 Å). F6 has 1 Al at 1.83 Å and 4 K (3 at 2.70 and 1 at 2.72 Å). F7 has 1 Al at 1.82 Å and 5 K (1 at 2.52 and 4 at 2.84 to 3.09 Å). The shortest K–Al distance is 3.45 Å and K–K 3.51 Å.", "Formation energy: −3.469 eV per atom, from bcc K (space group Im-3m), fcc Al (space group Fm-3m) and F₂ molecules.", "Magnetism: no moments.", "r²SCAN had relaxed the crystal to 15.08 Å³ per atom.", "Band gap (r²SCANh): 8.66 eV, direct, at Γ. On this structure r²SCAN's gap is 7.63 eV, and direct."]}, "run_times": {"this_calculation": ["The learned potential PET-MAD, first guess at the structure, which DFT may not use (50 atoms): 13 s on 4 vCPUs (Intel Xeon).", "r²SCAN single point, 3 runs (50 atoms): from 11 s (48 k-points) to 20 s (3×3×3 k-mesh, spin-polarised) on 16 vCPUs (AMD EPYC), summing to 44 s.", "r²SCAN single point (50 atoms, 2×2×2 k-mesh): 32 s on 4 vCPUs (Intel Xeon).", "r²SCAN relaxation (50 atoms, 3×3×3 k-mesh, 6 steps): 13 s on 16 vCPUs (AMD EPYC).", "r²SCANh relaxation (50 atoms, 2×2×2 k-mesh, 4 steps): 45 s on 16 vCPUs (AMD EPYC).", "r²SCAN single point with band energies, 2 runs (50 atoms, 3×3×3 k-mesh): 7 s (bands at 3 k-points) and 30 s (bands at 26 k-points) on 16 vCPUs.", "r²SCANh single point (50 atoms, 3×3×3 k-mesh): 78 s on 32 vCPUs (Intel Xeon).", "Together these used 82 vCPU-minutes."]}}